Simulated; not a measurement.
{"material": "amorphous SiO₂/largely crystalline HfO₂ with an oxide layer of Th, at 10.9×10¹⁴ cations/cm²", "family": "thinner and thicker dipole layers between amorphous silica and largely crystalline hafnia", "design": {"dopant": "Th", "codopant": null, "share": 50, "cations": 12}, "added_cations_1e14_per_cm2": {"Th": 10.88}, "method": "Learned potentials made this structure. NEP89 quenched the two films, and PET-MAD relaxed them, and then, with every mass set to 25 u, melted the middle of the stack at 5000 K, held it at 3200 K for 4.5 ps, cooled it to 1400 K in 9 ps and then to 100 K, and relaxed it. r²SCAN at 500 eV (PAW, Γ point, dipole correction) then relaxed it for up to 12 steps, towards 0.12 eV/Å. Atoms tagged 0 stayed where the potentials put them, and those tagged 2 moved as one body. The undoped stacks' and crystalline oxides' values were calculated beforehand in the DFT code, with the same PAW files. A threshold shift is the vacuum step of a blank, which is the same stack with a layer of HfO₂, less this stack's. The blank's layer has as many cations as this one. What HSE06 adds to the blank is taken from a blank with eight. No cell was tested for whether bonds still join the silica to the hafnia.", "check_against_measurements": "At this dose the method failed its check. With La, Al and Y, mean shifts from the blank were 0.37 V off, where predicting no shift gives 0.29, though the three came out in the measured order. From the stack with no layer, which wasn't the check's zero, they were 0.20 V off. The measured values were interpolated or scaled from other doses, and the other elements and quantities are unchecked at this one. No measured shift was compared for Th.", "limits": "There is no silicon channel, gate metal or fixed charge, and the layer was put at the interface by hand. The potentials have no explicit long-range electrostatics. PET-MAD's energies favour large dipoles more than r²SCAN's do, so it probably exaggerates differences between layers. The slab's free faces can set its gap. The melt's height is fixed by an assumed volume for each oxide, which the added thickness mostly repeats.", "note": "This is one small glass. Its step scatters from glass to glass by 0.6 to 1.2 V, depending on the layer, so only the mean of many is a prediction. A state's shares are as the DFT code divides it among the atoms, and another division would give other shares.", "zero_of_the_shifts": "The blank only adds HfO₂ to HfO₂, which should shift nothing, yet its vacuum step lies 0.41 ± 0.05 V from that of the stack with no layer, for an unknown cause. So the zero of these shifts is unsure by about that much, and those from the blank were mostly more negative than the measured ones.", "threshold_shift_of_all_cells_V": {"mean": -0.515, "standard_error": 0.069, "cells": 127, "mean_from_the_stack_with_no_layer": -0.105}, "r2SCAN": {"vacuum_step_hafnia_less_silica_eV": -1.633, "slab_gap_eV": 4.02, "highest_filled_state_shares": {"Si": 0.0, "O": 0.93, "Hf": 0.02, "Th": 0.05}, "lowest_empty_state_shares": {"Si": 0.0, "O": 0.4, "Hf": 0.56, "Th": 0.04}, "threshold_shift_V": -0.595, "largest_force_left_eV_per_angstrom": 0.089, "dopants": {"Th": {"effective_coordination_number": 6.14, "oxygen_bond_angstrom": 2.357, "share_of_its_oxygens_on_Si": 0.34, "share_of_its_oxygens_on_Hf": 0.48}}, "Si_O_Si_bridges": 41, "oxygens_on_one_Si": 14, "O_O_bonds": 0}, "structure_from_the_learned_potentials": {"cell_angstrom": [10.5, 10.5, 32.0], "elements": "Si O O O O O O Si O Si O O Si O Si Si O O O O O O O Si O Si Si Si O Si O O Si O Si O O O Si Si O O O O O O Si Si O O O O O O Si Si O O O O O Si Si O O O O Si O Si O Si O Hf Hf O Hf Hf Hf O O Hf Hf O O Hf Hf O Hf O O O O O O O Hf O Hf Hf O O O Hf O O O O O O Hf O O Hf O O O Hf O O O Hf O O O Hf O Hf O O O O O O O Hf Hf O Hf Hf O O O O Th O O Th Th Th O Th O O Th O O O O O O O O Th Th O O Th O O O O Th O Th O O O Th O", "tags": "000101010101000101100110101010011100000101101001111000110010110010111110122221212221221211212122211112212211221111111222222112211121212112212111111111111111111111111111111111111111", "positions_angstrom": [[4.192, 7.309, 6.599], [10.113, 2.678, 7.275], [5.676, 0.878, 5.477], [3.907, 3.394, 10.172], [7.445, 2.252, 6.982], [4.641, 4.517, 12.378], [2.158, 2.069, 6.753], [5.78, 3.948, 13.457], [2.629, 6.923, 6.371], [4.017, 9.551, 13.643], [1.363, 6.406, 8.699], [2.499, 5.491, 10.962], [7.486, 5.762, 8.933], [6.693, 7.176, 8.82], [5.198, 10.013, 6.296], [8.056, 0.353, 10.029], [8.448, 8.192, 6.732], [7.814, 5.623, 10.533], [2.613, 2.147, 15.87], [10.499, 6.681, 6.332], [5.989, 3.708, 5.609], [5.371, 1.064, 16.84], [1.385, 7.877, 11.133], [3.377, 1.341, 7.549], [0.722, 9.16, 13.688], [1.363, 6.176, 7.072], [0.409, 9.327, 15.343], [5.959, 2.256, 6.359], [9.07, 7.867, 11.864], [1.162, 3.162, 7.435], [6.44, 9.789, 7.317], [8.781, 5.599, 13.015], [1.288, 6.412, 10.344], [0.393, 2.213, 13.965], [8.837, 1.728, 7.58], [5.156, 6.067, 6.239], [8.263, 9.516, 9.135], [6.666, 4.734, 7.979], [5.213, 7.354, 9.437], [1.759, 5.749, 14.592], [4.788, 8.552, 5.693], [6.812, 8.94, 12.111], [4.905, 5.948, 10.174], [4.737, 2.256, 7.459], [6.462, 0.441, 10.423], [1.644, 3.34, 8.99], [6.424, 5.077, 6.385], [8.378, 9.235, 12.41], [1.814, 9.02, 16.2], [10.423, 0.261, 15.986], [3.47, 6.85, 18.259], [8.926, 6.031, 8.25], [8.643, 1.626, 9.187], [3.774, 10.405, 6.965], [5.709, 9.762, 11.275], [8.98, 6.221, 11.556], [4.245, 7.67, 8.196], [7.83, 5.786, 5.884], [4.992, 8.649, 10.37], [1.404, 4.589, 6.748], [1.208, 6.624, 13.369], [1.562, 8.081, 12.761], [8.938, 6.659, 6.739], [8.978, 0.225, 6.967], [4.685, 10.379, 12.369], [2.813, 1.052, 9.046], [10.366, 5.811, 10.814], [2.578, 2.421, 9.963], [2.047, 2.049, 11.41], [3.99, 4.84, 10.911], [4.235, 2.948, 19.252], [8.029, 9.513, 7.525], [1.404, 0.942, 21.266], [9.485, 1.418, 26.097], [4.237, 9.251, 24.996], [0.738, 7.812, 26.52], [5.986, 1.416, 26.097], [3.523, 4.791, 18.959], [9.485, 6.667, 26.095], [2.523, 8.668, 21.018], [2.487, 8.134, 24.703], [7.734, 9.254, 24.999], [2.486, 6.664, 26.093], [3.88, 5.813, 20.826], [0.732, 5.371, 26.462], [0.736, 4.0, 24.994], [5.843, 5.37, 22.27], [7.731, 5.374, 26.469], [0.593, 8.004, 20.838], [7.157, 1.723, 21.978], [7.737, 2.566, 26.523], [3.763, 10.387, 19.193], [5.986, 2.886, 24.707], [4.034, 1.092, 21.728], [7.737, 7.815, 26.523], [4.235, 7.812, 26.521], [7.734, 4.004, 24.997], [8.808, 0.09, 11.471], [7.648, 8.352, 21.091], [5.822, 0.246, 22.361], [4.354, 9.366, 22.933], [2.486, 2.884, 24.702], [4.234, 2.563, 26.521], [2.416, 5.02, 22.149], [7.731, 0.124, 26.471], [9.474, 0.164, 24.512], [1.797, 1.259, 18.336], [7.062, 7.35, 19.38], [0.738, 2.562, 26.521], [2.481, 0.16, 24.511], [9.669, 5.404, 22.445], [0.971, 6.318, 19.73], [0.674, 9.399, 22.827], [2.983, 1.606, 19.966], [4.196, 4.291, 22.891], [1.791, 4.615, 17.843], [9.998, 8.052, 15.852], [0.736, 9.25, 24.995], [9.484, 8.138, 24.708], [5.981, 0.163, 24.511], [0.732, 0.121, 26.464], [4.236, 4.001, 24.994], [2.482, 5.41, 24.51], [2.004, 3.824, 20.433], [9.444, 9.526, 20.651], [5.986, 6.664, 26.096], [5.98, 5.413, 24.509], [2.559, 10.166, 22.383], [9.21, 4.553, 20.557], [6.237, 7.234, 21.998], [4.236, 0.121, 26.467], [6.5, 4.777, 20.482], [5.987, 8.137, 24.708], [9.594, 5.658, 18.065], [9.473, 5.414, 24.51], [7.733, 5.531, 18.838], [7.719, 3.083, 20.634], [9.485, 2.888, 24.708], [2.486, 1.414, 26.094], [0.318, 4.321, 19.258], [4.235, 5.37, 26.466], [0.668, 8.785, 18.879], [7.705, 9.608, 22.811], [1.04, 6.492, 22.308], [8.719, 1.918, 13.674], [6.144, 9.714, 20.67], [8.836, 3.645, 15.387], [8.591, 5.953, 15.199], [9.618, 0.621, 22.222], [10.089, 0.394, 18.537], [7.12, 7.616, 15.56], [6.256, 3.124, 16.563], [7.046, 5.493, 17.026], [5.169, 8.714, 17.46], [4.538, 8.334, 19.684], [9.315, 1.843, 20.379], [7.072, 3.202, 12.834], [7.406, 3.339, 18.649], [7.748, 4.429, 22.761], [3.14, 8.366, 12.987], [8.485, 9.883, 13.881], [8.162, 10.257, 17.874], [3.09, 0.169, 14.337], [2.828, 2.254, 13.508], [0.64, 3.107, 16.08], [2.835, 6.536, 15.493], [4.648, 4.683, 17.262], [6.991, 9.837, 16.086], [0.467, 5.501, 15.598], [7.439, 1.463, 15.349], [4.954, 2.86, 14.365], [10.175, 2.838, 18.09], [5.034, 6.76, 16.178], [2.188, 4.271, 14.219], [1.146, 7.066, 17.445], [0.647, 4.029, 22.836], [4.986, 9.017, 14.797], [6.196, 5.068, 14.588], [3.337, 0.209, 16.822], [9.211, 7.118, 21.522]]}, "structure_after_r2SCAN": {"cell_angstrom": [10.5, 10.5, 32.0], "elements": "Si O O O O O O Si O Si O O Si O Si Si O O O O O O O Si O Si Si Si O Si O O Si O Si O O O Si Si O O O O O O Si Si O O O O O O Si Si O O O O O Si Si O O O O Si O Si O Si O Hf Hf O Hf Hf Hf O O Hf Hf O O Hf Hf O Hf O O O O O O O Hf O Hf Hf O O O Hf O O O O O O Hf O O Hf O O O Hf O O O Hf O O O Hf O Hf O O O O O O O Hf Hf O Hf Hf O O O O Th O O Th Th Th O Th O O Th O O O O O O O O Th Th O O Th O O O O Th O Th O O O Th O", "tags": "000101010101000101100110101010011100000101101001111000110010110010111110122221212221221211212122211112212211221111111222222112211121212112212111111111111111111111111111111111111111", "positions_angstrom": [[4.192, 7.309, 6.599], [10.113, 2.678, 7.275], [5.676, 0.878, 5.477], [3.951, 3.335, 10.107], [7.445, 2.252, 6.982], [4.75, 4.428, 12.289], [2.158, 2.069, 6.753], [5.837, 3.698, 13.307], [2.629, 6.923, 6.371], [4.058, 9.251, 13.591], [1.363, 6.406, 8.699], [2.527, 5.365, 10.911], [7.486, 5.762, 8.933], [6.693, 7.176, 8.82], [5.198, 10.013, 6.296], [8.069, 0.345, 10.03], [8.448, 8.192, 6.732], [7.806, 5.528, 10.507], [2.722, 1.785, 15.808], [10.499, 6.681, 6.332], [5.989, 3.708, 5.609], [5.435, 0.609, 16.693], [1.379, 7.718, 11.122], [3.377, 1.341, 7.549], [0.791, 8.825, 13.68], [1.363, 6.176, 7.072], [0.45, 8.932, 15.32], [5.959, 2.256, 6.359], [9.093, 7.72, 11.729], [1.162, 3.162, 7.435], [6.44, 9.789, 7.317], [8.828, 5.451, 12.956], [1.298, 6.272, 10.324], [0.503, 1.806, 13.918], [8.837, 1.728, 7.58], [5.156, 6.067, 6.239], [8.263, 9.516, 9.135], [6.666, 4.734, 7.979], [5.213, 7.354, 9.437], [1.834, 5.387, 14.484], [4.788, 8.552, 5.693], [6.859, 8.87, 12.042], [4.905, 5.94, 10.152], [4.737, 2.256, 7.459], [6.488, 0.444, 10.47], [1.644, 3.34, 8.99], [6.424, 5.077, 6.385], [8.442, 9.076, 12.311], [1.837, 8.59, 16.191], [10.462, -0.146, 15.966], [3.439, 6.341, 18.203], [8.926, 6.031, 8.25], [8.643, 1.626, 9.187], [3.774, 10.405, 6.965], [5.741, 9.723, 11.267], [9.013, 6.07, 11.499], [4.245, 7.67, 8.196], [7.83, 5.786, 5.884], [4.994, 8.663, 10.337], [1.404, 4.589, 6.748], [1.304, 6.306, 13.281], [1.64, 7.79, 12.733], [8.938, 6.659, 6.739], [8.978, 0.225, 6.967], [4.693, 10.242, 12.4], [2.813, 1.052, 9.046], [10.386, 5.621, 10.759], [2.586, 2.418, 9.944], [2.035, 2.013, 11.365], [4.038, 4.773, 10.865], [4.193, 2.395, 19.128], [8.029, 9.513, 7.525], [1.318, 0.353, 21.13], [9.397, 0.77, 25.955], [4.149, 8.603, 24.854], [0.65, 7.164, 26.379], [5.898, 0.768, 25.956], [3.539, 4.26, 18.849], [9.397, 6.019, 25.954], [2.459, 8.078, 20.91], [2.399, 7.487, 24.562], [7.647, 8.606, 24.857], [2.398, 6.016, 25.951], [3.862, 5.213, 20.762], [0.645, 4.724, 26.321], [0.648, 3.353, 24.853], [5.74, 4.773, 22.099], [7.643, 4.726, 26.328], [0.519, 7.436, 20.754], [7.074, 1.132, 21.825], [7.649, 1.918, 26.381], [3.731, 9.896, 19.114], [5.898, 2.239, 24.566], [3.958, 0.518, 21.648], [7.649, 7.167, 26.382], [4.147, 7.164, 26.38], [7.646, 3.356, 24.856], [8.866, -0.015, 11.429], [7.594, 7.755, 20.974], [5.749, -0.335, 22.239], [4.275, 8.762, 22.795], [2.398, 2.236, 24.56], [4.146, 1.915, 26.38], [2.351, 4.434, 22.036], [7.643, -0.523, 26.33], [9.386, -0.483, 24.37], [1.788, 0.774, 18.237], [7.012, 6.785, 19.269], [0.65, 1.915, 26.379], [2.394, -0.488, 24.369], [9.592, 4.79, 22.31], [0.956, 5.777, 19.65], [0.595, 8.801, 22.7], [2.918, 1.102, 19.893], [4.11, 3.647, 22.768], [1.802, 4.117, 17.765], [10.014, 7.666, 15.789], [0.648, 8.603, 24.853], [9.397, 7.491, 24.566], [5.893, -0.484, 24.37], [0.645, -0.526, 26.323], [4.148, 3.354, 24.853], [2.395, 4.762, 24.368], [1.958, 3.249, 20.339], [9.352, 8.95, 20.556], [5.898, 6.016, 25.955], [5.892, 4.765, 24.368], [2.488, 9.577, 22.24], [9.153, 3.978, 20.414], [6.186, 6.628, 21.885], [4.148, -0.527, 26.325], [6.44, 4.22, 20.326], [5.899, 7.489, 24.566], [9.609, 5.165, 17.944], [9.386, 4.766, 24.369], [7.741, 4.994, 18.724], [7.64, 2.505, 20.467], [9.398, 2.24, 24.566], [2.398, 0.767, 25.953], [0.299, 3.808, 19.162], [4.148, 4.722, 26.324], [0.609, 8.254, 18.822], [7.629, 9.007, 22.703], [0.948, 5.882, 22.215], [8.803, 1.698, 13.547], [6.112, 9.151, 20.562], [9.002, 3.3, 15.196], [8.648, 5.609, 15.157], [9.512, 0.027, 22.099], [10.1, -0.108, 18.436], [7.145, 7.252, 15.499], [6.218, 2.684, 16.41], [7.09, 5.035, 16.906], [5.114, 8.254, 17.37], [4.49, 7.841, 19.565], [9.241, 1.278, 20.274], [7.124, 2.964, 12.669], [7.378, 2.83, 18.487], [7.668, 3.802, 22.614], [3.236, 8.06, 12.883], [8.601, 9.619, 13.805], [8.165, 9.812, 17.775], [3.053, -0.232, 14.314], [2.873, 1.876, 13.433], [0.714, 2.72, 16.009], [2.908, 6.158, 15.403], [4.687, 4.249, 17.194], [7.088, 9.488, 15.917], [0.559, 5.132, 15.502], [7.461, 1.15, 15.184], [4.999, 2.563, 14.146], [10.186, 2.339, 17.985], [5.096, 6.359, 16.094], [2.271, 3.924, 14.07], [1.186, 6.598, 17.396], [0.567, 3.412, 22.708], [5.066, 8.713, 14.702], [6.25, 4.741, 14.506], [3.374, -0.209, 16.752], [9.142, 6.512, 21.396]]}, "run_times": ["melt and quench of 2 cells with the learned potential PET-MAD, 64 runs (180 atoms): 2,198 to 5,347 s each on 4 vCPUs (AMD EPYC, Intel Xeon).", "r²SCAN relaxation, 127 runs (180 atoms): 214 to 1,680 s each on 16 vCPUs (AMD EPYC, Intel Xeon).", "HSE06 single point, 4 runs (180 atoms): 546 to 1,137 s each on 16 vCPUs (AMD EPYC, Intel Xeon)."]}